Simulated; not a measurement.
{"formula": "KNa3Au2Bi2", "space_group": "Pm", "property": "spin–orbit splittings at the band edges", "method": {"name": "r²SCAN with spin–orbit coupling", "program": "dft", "known_error": "In our tests on 11 semiconductors with no atom heavier than tellurium, r²SCAN's split-off energies were typically 5% under the measured ones (in Carrier and Wei, arXiv:cond-mat/0403409), while its gaps are usually too narrow, and its spin splittings have had only one test against measurement (Sakano et al., arXiv:1205.3005)."}, "notes": ["The bands, and so the gap, were made self-consistent with spin–orbit coupling, with no atom moved.", "Coordinates of k are in the reciprocal axes of the conventional cell.", "The remaining notes are on the crystal's structure and ground state.", "The ground state's two gaps alone don't show whether spin–orbit coupling has inverted the bands.", "Without spin–orbit coupling, the gap in r²SCAN+rVV10 of a compound of Pb, Bi or Po can be far wider than the real one, as it is in PbTe and Bi₂Te₃.", "With spin–orbit coupling a gap in r²SCAN+rVV10 is usually too narrow, unless the bands are inverted, so it needn't be nearer the real one than the gap without."], "caution": "Some of these results are doubtful; see the notes after them.", "values": {"r²SCAN_gap_without_the_coupling_eV": 0.59, "r²SCAN_gap_with_the_coupling_eV": 0.35, "valence_top_at": "near k = (0.33, 0, −0.58)", "conduction_bottom_at": "near k = (0, 0.01, 0)", "valence_spin_splitting_meV": 4, "conduction_spin_splitting_meV": 13, "conduction_spin_splitting_coefficient_α_eV_Å": 0.59}, "structure": {"cell": {"a": 5.933, "b": 5.928, "c": 6.576, "beta": 103.38}, "sites": [["K", "1a", 0, 0, 0], ["Na", "1a", 0.3826, 0, 0.6667], ["Na", "1b", 0.0639, 0.5, 0.3009], ["Na", "1b", 0.6841, 0.5, 0.6203], ["Au", "2c", 0.5425, 0.2527, 0.1533], ["Bi", "1a", 0.8249, 0, 0.4637], ["Bi", "1b", 0.2512, 0.5, 0.8425]], "relaxed_in": "r²SCAN+rVV10", "starting_structure": "a calculated one from the Open Quantum Materials Database"}, "ground_state": {"method": "r²SCAN+rVV10", "program": "dft", "energy_above_hull_meV_per_atom": 18, "magnetic_order": "none"}, "notes_on_the_results": {"notes": ["In so narrow a gap the coupling may have inverted the bands, which this calculation doesn't check.", "Without the coupling, neither edge is a threefold level that lies clear of the other bands, so no split-off energy is given.", "Spins at the valence edge: the band's two branches lie 3.8 meV apart. The edge is a valley away from the k-points at which time reversal makes them meet, so it has no linear coefficient. Of such points the band comes nearest to the edge at the zone-boundary point k = (0.5, 0, −0.5), 26 meV lower, near which its branches part by 2αk, with α of 0.26 eV Å along [0 1 0], 0.20 roughly along [3 0 −1], and next to nothing at right angles to both.", "Spins at the conduction edge: the band's two branches lie 13 meV apart. The edge lies 0.011 Å⁻¹ from Γ, where time reversal makes them meet, and 2.6 meV lower than the band there. Near Γ they part by 2αk, with a linear coefficient α of 0.59 eV Å along [0 1 0], 0.18 along [1 0 0], and next to nothing at right angles to both. The spins keep mostly to one axis, along [1 0 −2]. Their component along it makes up 91% of their squared length, with each direction of k weighted by its splitting squared. Rashba's pattern makes up 33% of the spins' squared length, with the same weights."]}, "run_times": {"this_property": ["r²SCAN single point, 2 runs (8 atoms): 16 s (40 k-points) and 26 s (168 k-points) on 4 vCPUs (Intel Xeon).", "r²SCAN single point with band energies (8 atoms, 120 k-points, bands at 172 k-points): 18 s on 16 vCPUs (Intel Xeon).", "r²SCAN single point with band energies, 2 runs (8 atoms, 120 k-points): 22 s (bands at 10 k-points) and 32 s (bands at 47 k-points) on 4 vCPUs (Intel Xeon).", "r²SCAN+SOC single point with band energies (8 atoms, 72 k-points, with a search for the band edges over many further k-points): 57 s on 16 vCPUs (Intel Xeon).", "Together these used 26 vCPU-minutes."]}}